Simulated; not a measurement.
{"formula": "TiRh4Zn2Ge", "space_group": "P4/mmm", "property": "relaxed structure and formation energy", "method": {"name": "r²SCAN", "program": "dft", "known_error": "On alloys and other crystals with few anions or none in our tests, it missed measured formation enthalpies by 0.05 eV per atom and volumes by 1.5% on average. Its competing phases and elements may have used one too. Put on one zero, their energies agreed within 0.13 meV per atom in nine of ten, but about one magnetic run in fifty ended in another state."}, "notes": ["A learned potential took the relaxation's first steps, and DFT finished it. No distortion of lower symmetry was looked for, except any that an order of spins or orbitals brings, so the crystal may be unstable against one.", "The hull is built from a list of measured and predicted phases of these elements, in the same method. Most of those were relaxed by a learned potential and then loosely by DFT, which in a few left the potential's cell as it was.", "In our tests the cohesive energies of 22 transition metals missed by 0.4 eV per atom on average, and a compound carries its elements' errors in proportion.", "The states at the Fermi level are averaged over about 0.1 eV.", "A label such as Zn1 counts that element's sites, in the structure's order.", "Our list of phases has no other structure of this formula, so none was compared."], "structure": {"cell": {"a": 4.215, "c": 6.121}, "sites": [["Ti", "1a", 0, 0, 0], ["Rh", "4i", 0, 0.5, 0.2572], ["Zn", "1b", 0, 0, 0.5], ["Zn", "1c", 0.5, 0.5, 0], ["Ge", "1d", 0.5, 0.5, 0.5]], "relaxed_in": "r²SCAN", "before_relaxation": {"source": "a calculated one from the Open Quantum Materials Database", "space_group": "P4/mmm", "cell": {"a": 4.258, "c": 6.166}, "sites": [["Ti", "1a", 0, 0, 0], ["Rh", "4i", 0, 0.5, 0.2563], ["Zn", "1b", 0, 0, 0.5], ["Zn", "1c", 0.5, 0.5, 0], ["Ge", "1d", 0.5, 0.5, 0.5]]}}, "values": {"formation_energy_eV_per_atom": -0.715, "energy_above_hull_meV_per_atom": 0, "cohesive_energy_eV_per_atom": 4.87, "band_gap_eV": 0.0, "states_at_fermi_level_per_eV_per_atom": 0.26, "unenhanced_sommerfeld_coefficient_mJ_per_K2_per_mol_of_atoms": 0.62, "density_g_per_cm3": 10.12, "volume_Å3_per_atom": 13.6, "magnetic_order": "none", "dimensions_of_bonding": 3, "is_polar": false, "nearest_neighbours_Å": {"Rh–Ge": 2.58, "Rh–Zn": 2.58, "Ti–Rh": 2.63}, "neighbours": {"Ti": "8 Rh at 2.63 Å and 6 Zn (4 at 2.98 and 2 at 3.06 Å)", "Rh": "4 Zn (2 at 2.58 and 2 at 2.63 Å), 2 Ge at 2.58 Å, 2 Ti at 2.63 Å and 5 Rh (1 at 2.97 and 4 at 2.98 Å)", "Zn1": "8 Rh at 2.58 Å, 4 Ge at 2.98 Å and 2 Ti at 3.06 Å", "Zn2": "8 Rh at 2.63 Å, 4 Ti at 2.98 Å and 2 Ge at 3.06 Å", "Ge": "8 Rh at 2.58 Å and 6 Zn (4 at 2.98 and 2 at 3.06 Å)"}, "lowest_mixture_of_other_formulas": [{"formula": "TiRh2Zn", "space_group": "Fm-3m", "share_of_atoms": 0.5, "formation_energy_eV_per_atom": -0.856, "structure_is_from": "the Materials Project"}, {"formula": "Rh3Zn2Ge", "space_group": "P-3m1", "share_of_atoms": 0.375, "formation_energy_eV_per_atom": -0.575, "structure_is_by_analogy": true}, {"formula": "RhGe", "space_group": "Pnma", "share_of_atoms": 0.125, "formation_energy_eV_per_atom": -0.558, "structure_is_from": "the Materials Project"}], "energy_above_that_mixture_meV_per_atom": -2}, "notes_on_the_results": {"notes": ["The formation energy is relative to ω-Ti (lower in r²SCAN than its usual form), fcc Rh, hcp Zn and diamond Ge.", "No lower state came from starting with parallel spins.", "Its electrons could fill whole bands, but these overlap the next by at least 0.83 eV."]}, "run_times": {"relaxation_and_ground_state": ["The learned potential PET-MAD, first guess at the structure, which DFT may not use (8 atoms): 20 s on 4 vCPUs (Intel Xeon).", "r²SCAN single point, 5 runs (8 atoms): from 9 s (294 k-points, light settings) to 18 s (294 k-points, spin-polarised, light settings) on 4 vCPUs (AMD EPYC), summing to 61 s.", "r²SCAN relaxation (8 atoms, 360 k-points, 5 steps): 18 s on 4 vCPUs (AMD EPYC).", "r²SCAN single point with band energies (8 atoms, 392 k-points, bands at 193 k-points): 16 s on 4 vCPUs (AMD EPYC).", "Together these used 7.7 vCPU-minutes."]}}